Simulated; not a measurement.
{"formula": "MoSeS", "space_group": "P-6m2", "property": "point defect", "of": {"defect": "S on Se's site"}, "method": {"name": "DD-RSH-CAM supercell at one k-point, with the atoms held where r²SCAN+rVV10 left them after a search in PBEsol, and corrected for its size", "program": "VASP 6.6.1, with our DFT code for the band gap and the permittivities, and pydefect 0.10.1 for the correction", "known_error": "This sort of defect wasn't checked systematically, but donors' levels deeper than 0.1 eV were 0.4 eV from measured ones on average, and anion vacancies' 0.2 eV."}, "notes": ["Charges from +2 to −2 were calculated, in a supercell of 54 atoms whose images lie 9.7 Å apart. There, at one mean-value k-point, away from Γ, VASP relaxed 15 defect structures with PBEsol, and then, with r²SCAN+rVV10, the best at each charge that the defect held. A relaxation stops, often at its first step in the second functional, once it is predicted to gain under 4 meV more in the first or 8 meV in the second, and that gain is counted. One that runs out of steps may have up to 50 meV left. The size correction (after Kumagai and Oba) uses a static permittivity of 6.4 to 15.8 by axis.", "VASP then ran DD-RSH-CAM on one of the defect's structures and on the perfect cell, with the atoms held. Those are the states that were stable in r²SCAN or might become so, and the hybrid hasn't tested any other charge. The valence-band top is the perfect cell's highest level, moved by r²SCAN's step from its k-point to the true top, and the gap of 1.0 eV is DD-RSH-CAM's by our DFT code. DD-RSH-CAM's share of exact exchange falls from 100% at short range to 8% at long range, which is the inverse of the crystal's electronic permittivity, and is half way between at 0.4 Å. Where a band edge is made of d levels whose shell isn't full, DD-RSH-CAM's gap can be far too wide: by 1 to 3 eV in the monoxides from MnO to NiO (Liu et al., 2020, J. Phys.: Condens. Matter 32, 015502). In our tests it is 0.7 eV too wide in TiO₂, whose shell is empty, and in LiCoO₂, whose cobalt has no moment, it is 6.5 eV where HSE06 gives 4.2.", "An electron that might trap itself beside it wasn't sought. Only the nearest neighbours are listed, so longer bonds may be left out."], "caution": "The crystal's structure or ground state is in some doubt; see the notes after the results.", "values": {"host_band_gap_eV": 1.01, "stable_charges": [0], "transition_levels": []}, "structure": {"cell": {"a": 3.237, "c": 12.766}, "sites": [["Mo", "1a", 0, 0, 0], ["Mo", "1d", "1/3", "2/3", 0.5], ["Se", "2g", 0, 0, 0.3683], ["S", "2h", "1/3", "2/3", 0.1204]], "relaxed_in": "r²SCAN+rVV10", "starting_structure": "a calculated one from the Alexandria database"}, "ground_state": {"method": "r²SCAN+rVV10", "program": "our DFT code", "energy_above_hull_meV_per_atom": 13, "magnetic_order": "none"}, "notes_on_the_results": {"notes": ["The defect is neutral at every Fermi level, with no level found in the gap. No positive state was found to be stable in the gap. No negative state was found to be stable in the gap.", "Counting from the valence-band top, the study from r²SCAN+rVV10's energies, in HSE06's gap of 1.0 eV, has no level in the gap.", "At a charge of 0, it has 3 Mo at 2.39 Å, where Se had 3 Mo at 2.51 Å.", "The remaining notes are on the crystal's structure and ground state.", "At its size, the gap in r²SCAN+rVV10 is typically 20 to 40% too narrow, by our tests, and can be under half the real one."]}, "run_times": {"this_property": ["Our DFT code, r²SCAN DFPT permittivity and Born charges with their ground state (6 atoms, 300 k-points, further k-points of its own for the field's response): 13 s on 16 vCPUs (AMD EPYC).", "Our DFT code, RPA@r²SCAN dielectric matrix at one q-point with its ground state (6 atoms, 9 k-points, 1,040 empty bands, 150 eV screening cutoff): 27 s on 16 vCPUs (AMD EPYC).", "Our DFT code, DD-RSH-CAM single point, 2 runs (6 atoms, 243 k-points): 34 to 37 s each on 16 vCPUs (AMD EPYC).", "Our DFT code, DD-RSH-CAM's screened stand-in single point with band energies (6 atoms, 243 k-points, bands at 2 k-points): 52 s on 16 vCPUs (AMD EPYC).", "Our DFT code, r²SCAN single point, 2 runs (6 atoms): 5 s (98 k-points) and 7 s (432 k-points) on 4 vCPUs (AMD EPYC).", "Our DFT code, r²SCAN single point with band energies, 3 runs (6 atoms): from 6 s (300 k-points, bands at 13 k-points) to 13 s (300 k-points, bands at 124 k-points) on 4 vCPUs (AMD EPYC), summing to 30 s.", "Our DFT code, HSE06 single point with band energies (6 atoms, 243 k-points, bands at 2 k-points): 40 s on 16 vCPUs (AMD EPYC).", "Our DFT code, HSE06 single point (6 atoms, 243 k-points): 28 s on 16 vCPUs (AMD EPYC).", "Our DFT code, r²SCAN DFPT Γ-point phonons, permittivity and Born charges with their ground state (6 atoms, 300 k-points, further k-points of its own for the field's response): 24 s on 16 vCPUs (AMD EPYC).", "pydefect, finite-size charge corrections, 12 runs: 2 to 3 s each on 4 vCPUs (AMD EPYC), summing to 26 s.", "Its runs, timed or not, include those on the perfect crystal, and the semilocal search for the defect's structures."]}}